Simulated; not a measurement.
{"formula": "Sc4Ru3Rh", "space_group": "I4/mmm", "property": "plasma frequency and Fermi velocity", "method": {"name": "r²SCAN", "program": "The DFT code and BoltzTraP2 26.3.1", "known_error": "In our tests on 28 metals, its plasma frequencies missed the measured ones by 13% in the median and were mostly too high, most of all in the magnets Fe and FeSn, at 1.7 and 2.6 times the measured."}, "notes": ["BoltzTraP2 interpolated the bands from 338 irreducible k-points. The sums over the Fermi surface are at 300 K, without spin–orbit coupling. The plasma frequency is Drude's, unscreened. All electrons are taken to have one mean free path λ, which isn't calculated. Correlations that make electrons heavier are left out."], "structure": {"cell": {"a": 4.518, "c": 12.788}, "sites": [["Sc", "8g", 0, 0.5, 0.1264], ["Ru", "2a", 0, 0, 0], ["Ru", "4e", 0, 0, 0.2498], ["Rh", "2b", 0, 0, 0.5]], "relaxed_in": "r²SCAN", "starting_structure": "a calculated one from the Alexandria database"}, "values": {"plasma_frequency_eV": 6.45, "rms_fermi_velocity_1e5_m_per_s": 6.98, "resistivity_times_mean_free_path_1e-16_ohm_m2": 8.6, "lowest_plasma_frequency_eV": 6.21, "highest_plasma_frequency_eV": 6.57, "resistivity_times_mean_free_path_along_best_axis_1e-16_ohm_m2": 8.32, "resistivity_times_mean_free_path_along_worst_axis_1e-16_ohm_m2": 9.21}, "ground_state": {"method": "r²SCAN", "program": "dft", "energy_above_hull_meV_per_atom": 0, "magnetic_order": "none"}, "notes_on_the_results": {"notes": ["The plasma frequency is 6.57 eV in the ab plane and 6.21 along c, with a root mean square of 6.45. On their own k-mesh, these sums have 0.53 states per eV and atom at the Fermi level.", "The resistivity times λ is 8.32 × 10⁻¹⁶ Ω m² in the ab plane and 9.21 along c, with a harmonic mean of 8.60."]}, "run_times": {"this_property": ["r²SCAN single point with band energies, 2 runs (8 atoms, 400 k-points): 13 s (bands at 65 k-points) and 18 s (bands at 161 k-points) on 4 vCPUs (AMD EPYC).", "r²SCAN single point with band energies, 3 runs (8 atoms, 400 k-points): from 11 s (bands at 338 k-points) to 14 s (bands at 320 k-points) on 16 vCPUs (AMD EPYC), summing to 36 s.", "BoltzTraP2, band interpolation and Boltzmann transport, 3 runs (8 atoms, 6 bands): from 9 s (161 irreducible k-points) to 11 s (338 irreducible k-points) on 4 vCPUs (AMD EPYC), summing to 30 s.", "Together these used 14 vCPU-minutes."]}}